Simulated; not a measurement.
{"formula": "RbAgHfTeSeS", "space_group": "P2_1/m", "property": "relaxed structure and formation energy", "method": {"name": "r²SCAN+rVV10", "program": "dft"}, "notes": ["A learned potential took the relaxation's first steps, and DFT finished it. No distortion of lower symmetry was looked for, except any that an order of spins or orbitals brings, so the crystal may be unstable against one.", "The values with spin–orbit coupling rest on a further run, with no atom moved. All the others leave it out.", "The hull is built from a list of measured and predicted phases of these elements, in the same method. Most of those were relaxed by a learned potential and then loosely by DFT, which in a few left the potential's cell as it was.", "In our tests the cohesive energies of 22 transition metals missed by 0.4 eV per atom on average, and a compound carries its elements' errors in proportion.", "Our list of phases has no other structure of this formula, so none was compared.", "r²SCAN+rVV10 puts Cu's and Ag's filled d levels too high, so such a compound's gap is typically 0.6 to 1.1 eV too narrow, and can close."], "caution": "Some of these results are doubtful; see the notes after them.", "structure": {"cell": {"a": 8.568, "b": 3.944, "c": 10.179, "beta": 111}, "sites": [["Rb", "2e", 0.2375, 0.25, 0.2483], ["Ag", "2e", 0.0699, 0.25, 0.6047], ["Hf", "2e", 0.674, 0.25, 0.146], ["Te", "2e", 0.7161, 0.25, 0.4372], ["Se", "2e", 0.1183, 0.25, 0.8738], ["S", "2e", 0.5332, 0.25, 0.8771]], "relaxed_in": "r²SCAN+rVV10", "before_relaxation": {"source": "a calculated one from the Open Quantum Materials Database", "space_group": "P2_1/m", "cell": {"a": 8.763, "b": 3.973, "c": 10.394, "beta": 112.16}, "sites": [["Rb", "2e", 0.2409, 0.25, 0.2472], ["Ag", "2e", 0.0712, 0.25, 0.6078], ["Hf", "2e", 0.6737, 0.25, 0.1453], ["Te", "2e", 0.7196, 0.25, 0.4348], ["Se", "2e", 0.1214, 0.25, 0.8738], ["S", "2e", 0.53, 0.25, 0.8789]]}}, "values": {"formation_energy_eV_per_atom": -1.231, "energy_above_hull_meV_per_atom": 0, "cohesive_energy_eV_per_atom": 4.39, "band_gap_eV": 0.0, "states_at_fermi_level_per_eV_per_atom": 0.06, "unenhanced_sommerfeld_coefficient_mJ_per_K2_per_mol_of_atoms": 0.13, "density_g_per_cm3": 6.31, "volume_Å3_per_atom": 26.76, "magnetic_order": "none", "formation_energy_with_spin_orbit_eV_per_atom": -1.228, "band_gap_with_spin_orbit_eV": 0.0, "states_at_fermi_level_with_spin_orbit_per_eV_per_atom": 0.06, "dimensions_of_bonding": 3, "is_polar": false, "nearest_neighbours_Å": {"Hf–S": 2.57, "Ag–Se": 2.62, "Ag–Te": 2.83, "Rb–S": 3.34}, "neighbours": {"Rb": "2 S at 3.34 Å, 3 Se (2 at 3.47 and 1 at 3.58 Å) and 3 Te (2 at 3.66 and 1 at 3.85 Å)", "Ag": "1 Se at 2.62 Å, 3 Te (2 at 2.83 and 1 at 2.90 Å), 2 Ag at 2.84 Å and 2 Hf at 3.34 Å", "Hf": "3 S (1 at 2.57 and 2 at 2.61 Å), 2 Se at 2.71 Å, 1 Te at 2.86 Å and 2 Ag at 3.34 Å [HfS₃Se₂Te octahedron, angles 82 to 104°]", "Te": "3 Ag (2 at 2.83 and 1 at 2.90 Å), 1 Hf at 2.86 Å and 3 Rb (2 at 3.66 and 1 at 3.85 Å)", "Se": "1 Ag at 2.62 Å, 2 Hf at 2.71 Å and 3 Rb (2 at 3.47 and 1 at 3.58 Å)", "S": "3 Hf (1 at 2.57 and 2 at 2.61 Å) and 2 Rb at 3.34 Å"}, "shortest_distances_of_other_pairs_Å": {"Hf–Hf": 3.91, "Rb–Rb": 3.94, "Rb–Ag": 3.99}, "lowest_mixture_of_other_formulas": [{"formula": "RbAg3Te2", "space_group": "C2/m", "share_of_atoms": 0.333, "formation_energy_eV_per_atom": -0.451, "structure_is_from": "the Materials Project"}, {"formula": "Rb2HfTeS2", "space_group": "Cmcm", "share_of_atoms": 0.333, "formation_energy_eV_per_atom": -1.602, "structure_is_by_analogy": true}, {"formula": "HfSe2", "space_group": "P-3m1", "share_of_atoms": 0.25, "formation_energy_eV_per_atom": -1.545, "structure_is_from": "the Materials Project"}, {"formula": "HfS2", "space_group": "P-3m1", "share_of_atoms": 0.083, "formation_energy_eV_per_atom": -1.806, "structure_is_from": "the Materials Project"}], "energy_above_that_mixture_meV_per_atom": -10}, "notes_on_the_results": {"notes": ["The states at the Fermi level are averaged over about 0.1 eV. Its bands overlap so little that this average may be what gives it most of them, so they and the Sommerfeld coefficient are only rough.", "Through its 3 Te and 1 Se, Ag shares edges with 2 Ag and 2 Hf, and corners with 2 Ag (Ag–Te–Ag 88°) and 1 Hf. Through its 1 Te, 2 Se and 3 S, Hf shares edges with 2 Ag and 4 Hf, and a corner with 1 Ag. That count leaves out Rb.", "The formation energy is relative to bcc Rb, fcc Ag, hcp Hf, trigonal Te, trigonal Se and orthorhombic S₈.", "No lower state came from starting with parallel spins.", "It has no gap, as the valence and conduction bands overlap, by at least 0.03 eV.", "With spin–orbit coupling it has no gap, as the valence and conduction bands touch. Without it there is none, as they overlap by at least 0.03 eV."], "on_the_method": {"known_error": "On compounds with a large volume per atom in our tests, it missed measured formation enthalpies by 0.06 eV per atom and volumes by 1.7% on average. Its competing phases and elements may have used any of our builds. Put on one zero, their energies agreed within 0.13 meV per atom in nine of ten, but about one magnetic run in fifty ended in another state."}}, "run_times": {"relaxation_and_ground_state": ["The learned potential PET-MAD, first guess at the structure, which DFT may not use (12 atoms): 10 s on 4 vCPUs (AMD EPYC).", "r²SCAN+rVV10 single point (12 atoms, 32 k-points, spin-polarised): 27 s on 4 vCPUs (Intel Xeon).", "r²SCAN+rVV10 single point, 4 runs (12 atoms): from 14 s (120 k-points, light settings) to 23 s (280 k-points) on 16 vCPUs (Intel Xeon), summing to 71 s.", "r²SCAN+rVV10 relaxation (12 atoms, 120 k-points, 6 steps): 28 s on 16 vCPUs (Intel Xeon).", "r²SCAN+rVV10 single point with band energies, 3 runs (12 atoms, 140 k-points): from 11 s (bands at 21 k-points) to 22 s (bands at 216 k-points) on 16 vCPUs (Intel Xeon), summing to 52 s.", "r²SCAN+rVV10 single point with density of states (12 atoms, 70 k-points, 560-point k-mesh for the density of states): 38 s on 16 vCPUs (Intel Xeon).", "r²SCAN+rVV10+SOC single point with density of states (12 atoms, 70 k-points, 560-point k-mesh for the density of states): 8.1 min on 16 vCPUs (Intel Xeon).", "r²SCAN+rVV10+SOC single point with band energies (12 atoms, 70 k-points, bands at 15 k-points): 52 s on 16 vCPUs (Intel Xeon).", "Together these used 3.3 vCPU-hours."]}}